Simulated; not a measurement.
{"formula": "La2CoGeO6", "space_group": "P2_1/c", "property": "refractive index and optical absorption", "method": {"name": "r²SCAN+U by independent particles, moved to HSE06's gap, without excitons, local fields, phonons or spin–orbit coupling", "program": "dft", "known_error": "We have no test on magnets, and in our tests on 54 other crystals with direct gaps over 1.2 eV, it missed the refractive index measured below the gap by 3% on average."}, "notes": ["In a magnet one shift for all transitions is crude, and those within an ion's own shell, which colour many such crystals, are missing. r²SCAN+U misplaces the f levels of La, so the transitions from or to them are unreliable.", "The onsets share the error of HSE06's gap. In our tests on 44 magnetic insulators of 3d metals, HSE06 missed the measured gap, mostly an edge of absorption, by 0.7 eV on average, and was usually too wide.", "The remaining notes are on the crystal's structure and ground state.", "In our tests on oxides, the gap in r²SCAN with a U missed measured ones by 0.5 eV on average, and was about as often too wide as too narrow.", "r²SCAN+U can choose the wrong magnetic order, or give one to a crystal that really has none."], "caution": "Some of these results are doubtful; see the notes after them.", "values": {"refractive_index_at_long_wavelengths": 2.07, "electronic_permittivity": 4.3, "refractive_index_at_589_nm": 2.11, "refractive_index_at_589_nm_by_polarisation": {"perpendicular to the ab plane": 2.1, "at 3° from b": 2.11, "at 4° from a": 2.13}, "birefringence_at_long_wavelengths": 0.024, "birefringence_at_589_nm": 0.026, "abbe_number": 40, "onset_of_direct_absorption_at_1_per_μm_eV": 4.9, "onset_above_band_gap_eV": 0.52, "onset_of_direct_absorption_at_10_per_μm_eV": 5.74, "direct_absorption_at_589_nm_per_μm": 0, "efficiency_of_an_ideal_solar_cell_0.5_μm_thick_by_direct_absorption_percent": 0.0}, "structure": {"cell": {"a": 5.538, "b": 5.543, "c": 9.548, "beta": 125.14}, "sites": [["La", "4e", 0.2569, 0.0307, 0.7504], ["Co", "2a", 0, 0, 0], ["Ge", "2d", 0.5, 0, 0.5], ["O", "4e", 0.1887, 0.0123, 0.2625], ["O", "4e", 0.2722, 0.7087, 0.0386], ["O", "4e", 0.3344, 0.2307, 0.0404]], "relaxed_in": "r²SCAN+U (U = 2.3 eV on Co)", "starting_structure": "a calculated one from the Alexandria database"}, "ground_state": {"method": "r²SCAN+U", "program": "dft", "energy_above_hull_meV_per_atom": 0, "magnetic_order": "antiferromagnetic"}, "notes_on_the_results": {"notes": ["Every transition is moved up by 1.11 eV, which makes the least direct gap 4.39 eV, as in HSE06. That is also its band gap.", "The transition across r²SCAN+U's least direct gap is forbidden or nearly so: its Kane energy 2|p|²/m is under 0.01 eV. The first transition at that point whose mean Kane energy is 1 eV or more lies 1.80 eV higher.", "Direct absorption that is under 1 per μm, but can still matter in a thick piece, begins at the least direct gap of 4.39 eV.", "Some polarisation reaches 1 per μm at 4.58 eV, but from 4.70 to 4.88 eV none does, and only at 4.92 eV do they all. The first polarisation lies at 24° from c and the last at 24° from c, 13° apart. In between, the strongest absorption falls back to 0.33 per μm, at 4.82 eV.", "Up to 11 eV, the mean ε₂, smoothed, has peaks of 0.24 at 5.0 eV and 6.0 at 10.5 eV.", "A weaker band lies below the main absorption, and the onset at 1 per μm may be either's."]}, "run_times": {"this_property": ["HSE06 single point with band energies (40 atoms, 18 k-points, bands at 6 k-points, spin-polarised): 2.5 min on 32 vCPUs (AMD EPYC).", "r²SCAN+U single point with independent-particle optics, 2 runs (40 atoms, 96 k-points, spin-polarised): 6.8 min (1 k-point for the optics, 176 empty bands) and 89 min (224 empty bands) on 16 vCPUs (AMD EPYC).", "Together these used 27 vCPU-hours."]}}